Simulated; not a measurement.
{"formula": "CaAg2TiS4", "space_group": "I-42m", "property": "relaxed structure and formation energy", "method": {"name": "r²SCAN", "program": "dft", "known_error": "On compounds other than oxides and halides in our tests, it missed measured formation enthalpies by 0.06 eV per atom and volumes by 1.6% on average. Its competing phases and elements may have used any of our builds. Put on one zero, their energies agreed within 0.13 meV per atom in nine of ten, but about one magnetic run in fifty ended in another state."}, "notes": ["A learned potential took the relaxation's first steps, and DFT finished it. No distortion of lower symmetry was looked for, except any that an order of spins or orbitals brings, so the crystal may be unstable against one.", "The hull is built from a list of measured and predicted phases of these elements, in the same method. Most of those were relaxed by a learned potential and then loosely by DFT, which in a few left the potential's cell as it was.", "In our tests the cohesive energies of 22 transition metals missed by 0.4 eV per atom on average, and a compound carries its elements' errors in proportion.", "Our list of phases has no other structure of this formula, so none was compared.", "r²SCAN puts Cu's and Ag's filled d levels too high, so such a compound's gap is typically 0.6 to 1.1 eV too narrow, and can close."], "values": {"formation_energy_eV_per_atom": -1.155, "energy_above_hull_meV_per_atom": 69, "cohesive_energy_eV_per_atom": 4.2, "band_gap_eV": 1.57, "gap_is_direct": false, "least_direct_gap_eV": 1.69, "density_g_per_cm3": 3.7, "volume_Å3_per_atom": 24.26, "magnetic_order": "none", "dimensions_of_bonding": 3, "is_polar": false, "nearest_neighbours_Å": {"Ti–S": 2.27, "Ag–S": 2.55, "Ca–S": 2.74}, "neighbours": {"Ag": "4 S at 2.55 Å [AgS₄ tetrahedron, angles 106 to 116°]", "Ca": "4 S at 2.74 Å [CaS₄ tetrahedron, angles 103 to 123°]", "Ti": "4 S at 2.27 Å [TiS₄ tetrahedron]", "S": "1 Ti at 2.27 Å, 2 Ag at 2.55 Å and 1 Ca at 2.74 Å"}, "lowest_mixture_of_other_formulas": [{"formula": "Ag2S", "space_group": "Cmcm", "share_of_atoms": 0.375, "formation_energy_eV_per_atom": -0.125, "structure_is_from": "the Materials Project"}, {"formula": "TiS2", "space_group": "P-3m1", "share_of_atoms": 0.375, "formation_energy_eV_per_atom": -1.498, "structure_is_from": "the Materials Project"}, {"formula": "CaS", "space_group": "Fm-3m", "share_of_atoms": 0.25, "formation_energy_eV_per_atom": -2.461, "structure_is_from": "the Materials Project"}], "energy_above_that_mixture_meV_per_atom": 69}, "structure": {"cell": {"a": 6.052, "c": 10.598}, "sites": [["Ag", "4d", 0, 0.5, 0.25], ["Ca", "2a", 0, 0, 0], ["Ti", "2b", 0, 0, 0.5], ["S", "8i", 0.218, 0.218, 0.3775]], "relaxed_in": "r²SCAN", "before_relaxation": {"source": "a calculated one from the Alexandria database", "space_group": "I-42m", "cell": {"a": 6.05, "c": 10.801}, "sites": [["Ag", "4d", 0, 0.5, 0.25], ["Ca", "2a", 0, 0, 0], ["Ti", "2b", 0, 0, 0.5], ["S", "8i", 0.2184, 0.2184, 0.3784]]}}, "notes_on_the_results": {"notes": ["Through its 4 S, Ag shares corners with 4 Ag (Ag–S–Ag 114°), 4 Ca and 4 Ti. Through its 4 S, Ca shares corners with 8 Ag and 4 Ti. Through its 4 S, Ti shares corners with 8 Ag and 4 Ca.", "The formation energy is relative to fcc Ag, fcc Ca, ω-Ti (lower in r²SCAN than its usual form) and orthorhombic S₈.", "No moments survive from a start with parallel spins.", "The band gap is indirect, from the zone-boundary point k = (0.5, 0.5, 0) to the zone-boundary point k = (0, 0, 1). The least direct gap lies at the zone-boundary point k = (0, 0, 1). Here k is in the reciprocal axes of the conventional cell."]}, "run_times": {"relaxation_and_ground_state": ["The learned potential PET-MAD, first guess at the structure, which DFT may not use (8 atoms): 11 s on 4 vCPUs (AMD EPYC).", "r²SCAN single point, 2 runs (8 atoms): 13 s (200 k-points) and 14 s (75 k-points, spin-polarised) on 4 vCPUs (AMD EPYC).", "r²SCAN relaxation (8 atoms, 75 k-points, 5 steps): 17 s on 4 vCPUs (AMD EPYC).", "r²SCAN single point with band energies, 2 runs (8 atoms, 75 k-points): 9 s (bands at 7 k-points) and 14 s (bands at 35 k-points) on 4 vCPUs (AMD EPYC).", "Together these used 5.2 vCPU-minutes."]}}